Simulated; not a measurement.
{"formula": "C6H7N5O4S", "space_group": "P-1", "property": "electric field gradients and quadrupole couplings", "method": {"name": "r²SCAN+rVV10", "program": "dft", "known_error": "In our tests on 74 crystals, 83 quadrupole couplings of various elements lay typically 10% from the measured ones, and within 25% four times in five, though small ones can be far off."}, "notes": ["The gradients are for atoms at rest. Vzz is the tensor's principal value of largest size. A coupling is the size of eQVzz/h, for the isotope's tabulated quadrupole moment Q (Stone, IAEA, INDC(NDS)-0833, 2021). A site's number counts its element's sites in the structure's order.", "Our tests had no ²H, and no ¹⁴N in a molecule. Where water or a CH₃, NH₃ or NH₄ group turns, a measured coupling is an average, and can be far smaller.", "The remaining notes are on the crystal's structure and ground state.", "In a crystal of molecules, the gap in r²SCAN+rVV10 was typically 35 to 45% narrower than by G₀W₀ in our tests."], "caution": "Some of these results are doubtful; see the notes after them.", "values": {"sites": {"C1": {"Vzz_1e21_V_per_m2": -3.93, "asymmetry": 0.83}, "C2": {"Vzz_1e21_V_per_m2": 3.04, "asymmetry": 0.25}, "C3": {"Vzz_1e21_V_per_m2": 3.46, "asymmetry": 0.41}, "C4": {"Vzz_1e21_V_per_m2": -3.56, "asymmetry": 0.83}, "C5": {"Vzz_1e21_V_per_m2": 2.9, "asymmetry": 0.23}, "C6": {"Vzz_1e21_V_per_m2": -1.6, "asymmetry": 0.52}, "H1": {"Vzz_1e21_V_per_m2": 2.75, "asymmetry": 0.07, "isotope": "2H", "quadrupole_coupling_size_MHz": 0.19, "highest_NQR_line_MHz": 0.146}, "H2": {"Vzz_1e21_V_per_m2": 2.77, "asymmetry": 0.05, "isotope": "2H", "quadrupole_coupling_size_MHz": 0.191, "highest_NQR_line_MHz": 0.146}, "H3": {"Vzz_1e21_V_per_m2": 2.54, "asymmetry": 0.14, "isotope": "2H", "quadrupole_coupling_size_MHz": 0.176, "highest_NQR_line_MHz": 0.138}, "H4": {"Vzz_1e21_V_per_m2": 2.6, "asymmetry": 0.08, "isotope": "2H", "quadrupole_coupling_size_MHz": 0.179, "highest_NQR_line_MHz": 0.138}, "H5": {"Vzz_1e21_V_per_m2": 2.76, "asymmetry": 0.05, "isotope": "2H", "quadrupole_coupling_size_MHz": 0.191, "highest_NQR_line_MHz": 0.146}, "H6": {"Vzz_1e21_V_per_m2": 2.72, "asymmetry": 0.12, "isotope": "2H", "quadrupole_coupling_size_MHz": 0.188, "highest_NQR_line_MHz": 0.147}, "H7": {"Vzz_1e21_V_per_m2": 2.85, "asymmetry": 0.13, "isotope": "2H", "quadrupole_coupling_size_MHz": 0.197, "highest_NQR_line_MHz": 0.154}, "O1": {"Vzz_1e21_V_per_m2": 13.1, "asymmetry": 0.15, "isotope": "17O", "quadrupole_coupling_size_MHz": 8.13, "highest_NQR_line_MHz": 2.43}, "O2": {"Vzz_1e21_V_per_m2": 13.2, "asymmetry": 0.12, "isotope": "17O", "quadrupole_coupling_size_MHz": 8.16, "highest_NQR_line_MHz": 2.44}, "O3": {"Vzz_1e21_V_per_m2": 14.4, "asymmetry": 0.97, "isotope": "17O", "quadrupole_coupling_size_MHz": 8.93, "highest_NQR_line_MHz": 2.37}, "O4": {"Vzz_1e21_V_per_m2": 13.2, "asymmetry": 0.11, "isotope": "17O", "quadrupole_coupling_size_MHz": 8.16, "highest_NQR_line_MHz": 2.44}, "N1": {"Vzz_1e21_V_per_m2": 1.87, "asymmetry": 0.25, "Vzz_axis": "at 90° to the line to its nearest atom, an H", "isotope": "14N", "quadrupole_coupling_size_MHz": 0.926, "highest_NQR_line_MHz": 0.753}, "N2": {"Vzz_1e21_V_per_m2": -9.19, "asymmetry": 0.26, "Vzz_axis": "at 64° to its shortest bond (to N)", "isotope": "14N", "quadrupole_coupling_size_MHz": 4.54, "highest_NQR_line_MHz": 3.7}, "N3": {"Vzz_1e21_V_per_m2": -9.41, "asymmetry": 0.37, "Vzz_axis": "at 66° to its shortest bond (to N)", "isotope": "14N", "quadrupole_coupling_size_MHz": 4.65, "highest_NQR_line_MHz": 3.92}, "N4": {"Vzz_1e21_V_per_m2": -9.37, "asymmetry": 0.43, "Vzz_axis": "at 48° to its shortest bond (to N)", "isotope": "14N", "quadrupole_coupling_size_MHz": 4.63, "highest_NQR_line_MHz": 3.97}, "N5": {"Vzz_1e21_V_per_m2": 5.65, "asymmetry": 0.49, "Vzz_axis": "at 85° to the line to its nearest atom, an H", "isotope": "14N", "quadrupole_coupling_size_MHz": 2.79, "highest_NQR_line_MHz": 2.43}, "S": {"Vzz_1e21_V_per_m2": 5.1, "asymmetry": 0.23, "isotope": "33S", "quadrupole_coupling_size_MHz": 8.56, "highest_NQR_line_MHz": 4.32}}}, "structure": {"cell": {"a": 6.393, "b": 7.524, "c": 10.047, "alpha": 77.11, "beta": 75.08, "gamma": 77.94}, "sites": [["C", "2i", 0.2113, 0.2478, 0.3222], ["C", "2i", 0.2122, 0.1471, 0.2234], ["C", "2i", 0.2291, 0.2347, 0.0839], ["C", "2i", 0.2377, 0.5175, 0.1513], ["C", "2i", 0.2401, 0.4236, 0.0478], ["C", "2i", 0.2394, 0.1268, 0.9787], ["H", "2i", 0.2007, 0.1885, 0.4313], ["H", "2i", 0.2004, 0.0017, 0.2558], ["H", "2i", 0.2263, 0.5045, 0.3572], ["H", "2i", 0.2466, 0.6635, 0.1324], ["H", "2i", 0.2525, 0.4963, 0.9407], ["H", "2i", 0.2679, 0.0382, 0.691], ["H", "2i", 0.3333, 0.4661, 0.6349], ["O", "2i", 0.203, 0.7029, 0.4274], ["O", "2i", 0.2527, 0.9142, 0.5633], ["O", "2i", 0.2863, 0.5917, 0.6601], ["O", "2i", 0.4337, 0.2953, 0.5404], ["N", "2i", 0.2256, 0.4278, 0.2836], ["N", "2i", 0.2463, 0.9416, 0.0075], ["N", "2i", 0.2463, 0.1945, 0.8435], ["N", "2i", 0.2563, 0.8916, 0.8891], ["N", "2i", 0.2559, 0.0443, 0.7944], ["S", "2i", 0.3295, 0.737, 0.5189]], "relaxed_in": "r²SCAN+rVV10", "starting_structure": "a measured one from the Crystallography Open Database"}, "ground_state": {"method": "r²SCAN+rVV10", "program": "dft", "energy_above_hull_meV_per_atom": 238, "magnetic_order": "none"}, "notes_on_the_results": {"notes": ["By Löwdin's projections, N2's p orbital along the axis of Vzz holds 1.55 electrons, and the two across it 1.11 each on average; N3's p orbital along the axis of Vzz holds 1.54 electrons, and the two across it 1.09 each on average; N4's p orbital along the axis of Vzz holds 1.48 electrons, and the two across it 1.05 each on average. These counts move charge from anions to cations, so they compare only between sites with like neighbours, and to about 0.03 electron. In our tests such counts followed large changes of a gradient, but not always those of about 10%.", "Where the asymmetry is near 1, Vzz's sign and axis say little.", "The remaining notes are on the crystal's structure and ground state.", "Its volume ends 6% smaller than in the measured structure from which it began. The calculation leaves out thermal and zero-point expansion."]}, "run_times": {"this_property": ["r²SCAN+rVV10 single point with electric field gradients (46 atoms, 90 k-points): 19 s on 16 vCPUs (AMD EPYC).", "r²SCAN+rVV10 single point (46 atoms, 90 k-points): 28 s on 16 vCPUs (AMD EPYC).", "Together these used 13 vCPU-minutes."]}}